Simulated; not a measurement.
{"formula": "CaScRuO6", "space_group": "P-31c", "property": "magnetic ordering temperature, exchange couplings and magnons", "method": {"name": "r²SCAN linear response, with a classical Monte Carlo", "program": "The DFT code and UppASD 6.0.2"}, "notes": ["These values belong to the calculated collinear order, which may well not be the real one, and another order would have others.", "The spins are turned slightly, with all the electrons free to relax, and the energy is mapped on E = −Σ J e·e over pairs of unit vectors, so a positive J favours parallel spins.", "The Curie–Weiss temperature is much rougher than an ordering temperature, and can have the wrong sign where couplings compete.", "A coupling's neighbours are the number of such pairs that an atom of its first site has, on average.", "The remaining notes are on the crystal's structure and ground state.", "Without a U, r²SCAN can turn an insulating oxide or halide with moments into a metal.", "r²SCAN can give a metal moments that are too large, or that the real one lacks, and can choose the wrong order."], "caution": "Some of these results are doubtful; see the notes after them.", "structure": {"cell": {"a": 5.239, "c": 9.797}, "sites": [["Ca", "2b", 0, 0, 0], ["Sc", "2c", "1/3", "2/3", 0.25], ["Ru", "2d", "2/3", "1/3", 0.25], ["O", "12i", 0.0291, 0.3781, 0.642]], "relaxed_in": "r²SCAN", "starting_structure": "a calculated one from the Alexandria database"}, "values": {"curie_temperature_K": 222, "mean_field_temperature_K": 332, "curie_weiss_temperature_K": 332, "model_keeps_the_order": true, "magnon_bandwidth_meV": 271, "spin_wave_stiffness_meV_Å2": 554, "exchange_stiffness_pJ_per_m": 1.9, "mean_spins_with_what_they_induce_μB": {"Ru": 1.0}, "chief_couplings": [{"pair": "Ru–Ru", "distance_Å": 5.24, "neighbours": 6, "J_meV": 14.1}, {"pair": "Ru–Ru", "distance_Å": 5.76, "neighbours": 6, "J_meV": 1.9}, {"pair": "Ru–Ru", "distance_Å": 7.78, "neighbours": 6, "J_meV": 0.36}, {"pair": "Ru–Ru", "distance_Å": 9.07, "neighbours": 6, "J_meV": -1.4}]}, "ground_state": {"method": "r²SCAN", "program": "dft", "energy_above_hull_meV_per_atom": 150, "magnetic_order": "ferromagnetic"}, "notes_on_the_results": {"notes": ["An oxide or a halide without a gap is often a false metal, whose couplings can be far from the real crystal's.", "In this calculation it is a metal.", "All of one atom's couplings add up to: Ru +85.8 meV. The model fades them out between 12 and 24 Å, and each sum is of the faded ones, though the chief couplings are given whole.", "In the model this order is stable against every small turn, so no spiral, canting or other order lies lower.", "Moments this small change their size as they turn, which the model leaves out, so the temperatures may be wrong by a factor of two or more.", "The magnons are from linear spin-wave theory without anisotropy. Their stiffness is the geometric mean of three principal values that run from 290 to 760 meV Å². The higher magnons would be broadened by the electrons' spin flips. The model holds these small moments at a fixed size, so its magnons may be far off.", "The response is on a k-mesh of 500 points, with a smearing of 0.1 eV.", "A metal's distant couplings converge slowly. In our test on 142 metals of up to 16 atoms, by the force theorem, a k-mesh 1.5 times as fine, with the couplings faded out by 36 Å, changed the mean-field temperature by a median 1%. It changed those stiffnesses and magnon speeds that we would give as values by a median 3%, and one in ten by over 14%, and it reversed the order's stability against small turns in 9 of the metals.", "The remaining notes are on the crystal's structure and ground state.", "The Ru ions lie on a symmetry axis and, by a rough count from the net moment, may have their d level partly filled. Uniform strains that split it led to no clearly lower state, but no run started from a Jahn–Teller distortion that alternates from ion to ion. So r²SCAN could have missed a gap that needs such a distortion, or an order of the orbitals or charges.", "The ground state leaves out spin–orbit coupling, which is strong on Ru, and can change or remove the moments, and with them the order and any gap."]}, "run_times": {"this_property": ["r²SCAN single point (18 atoms, 75 k-points, spin-polarised, light settings): 9 s on 4 vCPUs (AMD EPYC).", "r²SCAN single point with exchange couplings (18 atoms, 500 k-points, spin-polarised): 6.0 min on 8 vCPUs (Intel Xeon).", "UppASD, classical Heisenberg Monte Carlo temperature scan with the model's ground state and spin waves (2 spins and 466 couplings per cell, supercells of some thousands of spins): 3.7 min on 2 vCPUs (AMD EPYC).", "Together these used 56 vCPU-minutes."]}}